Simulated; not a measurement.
{"formula": "Fe7O8", "space_group": "P-1", "property": "electric field gradients and quadrupole couplings", "method": {"name": "r²SCAN+U (U = 2.5 eV on Fe)", "program": "dft", "known_error": "In our tests on 74 crystals, none a known magnet or with a U, 83 quadrupole couplings lay typically 10% from the measured ones, but small ones can be far off, and in four salts with nearly degenerate d orbitals Fe's Mössbauer splittings were mostly 1.6 to 3 times too large."}, "notes": ["The gradients are for atoms at rest. Vzz is the tensor's principal value of largest size. A coupling is the size of eQVzz/h, for the isotope's tabulated quadrupole moment Q (Stone, IAEA, INDC(NDS)-0833, 2021). A site's number counts its element's sites in the structure's order.", "The gradients are those of the magnetic state, whose order, uneven filling of the orbitals or slight distortion can give a site a gradient or an asymmetry that the structure's symmetry forbids. Where it makes a site's atoms differ, the largest is given. An NQR line leaves out the hyperfine field of that order, which would split it.", "The remaining notes are on the crystal's structure and ground state.", "In our tests on oxides, the gap in r²SCAN with a U missed measured ones by 0.5 eV on average, and was about as often too wide as too narrow.", "r²SCAN+U can choose the wrong magnetic order, or give one to a crystal that really has none."], "caution": "Some of these results are doubtful; see the notes after them.", "values": {"sites": {"Fe1": {"Vzz_1e21_V_per_m2": 15.4, "asymmetry": 0.3}, "Fe2": {"Vzz_1e21_V_per_m2": 0.81, "asymmetry": 0.77}, "Fe3": {"Vzz_1e21_V_per_m2": 5.99, "asymmetry": 0.48}, "Fe4": {"Vzz_1e21_V_per_m2": 15.9, "asymmetry": 0.2}, "Fe5": {"Vzz_1e21_V_per_m2": -2.04, "asymmetry": 0.96}, "Fe6": {"Vzz_1e21_V_per_m2": 4.31, "asymmetry": 0.82}, "Fe7": {"Vzz_1e21_V_per_m2": 15.4, "asymmetry": 0.17}, "Fe8": {"Vzz_1e21_V_per_m2": 18.5, "asymmetry": 0.2}, "Fe9": {"Vzz_1e21_V_per_m2": 16.6, "asymmetry": 0.16}, "Fe10": {"Vzz_1e21_V_per_m2": 13.4, "asymmetry": 0.44}, "Fe11": {"Vzz_1e21_V_per_m2": 15.2, "asymmetry": 0.14}, "O1": {"Vzz_1e21_V_per_m2": 1.49, "asymmetry": 0.9, "Vzz_axis": "towards a neighbouring Fe", "isotope": "17O", "quadrupole_coupling_size_MHz": 0.921, "highest_NQR_line_MHz": 0.248}, "O2": {"Vzz_1e21_V_per_m2": -1.89, "asymmetry": 0.03, "Vzz_axis": "towards a neighbouring Fe", "isotope": "17O", "quadrupole_coupling_size_MHz": 1.17, "highest_NQR_line_MHz": 0.351}, "O3": {"Vzz_1e21_V_per_m2": 2.42, "asymmetry": 0.84, "Vzz_axis": "towards a neighbouring Fe", "isotope": "17O", "quadrupole_coupling_size_MHz": 1.5, "highest_NQR_line_MHz": 0.407}, "O4": {"Vzz_1e21_V_per_m2": -2.81, "asymmetry": 0.89, "Vzz_axis": "towards a neighbouring Fe", "isotope": "17O", "quadrupole_coupling_size_MHz": 1.74, "highest_NQR_line_MHz": 0.468}, "O5": {"Vzz_1e21_V_per_m2": -2.47, "asymmetry": 0.94, "Vzz_axis": "towards a neighbouring Fe", "isotope": "17O", "quadrupole_coupling_size_MHz": 1.53, "highest_NQR_line_MHz": 0.409}, "O6": {"Vzz_1e21_V_per_m2": 2.63, "asymmetry": 0.58, "Vzz_axis": "towards a neighbouring Fe", "isotope": "17O", "quadrupole_coupling_size_MHz": 1.63, "highest_NQR_line_MHz": 0.462}, "O7": {"Vzz_1e21_V_per_m2": 0.97, "asymmetry": 0.19, "Vzz_axis": "towards a neighbouring Fe", "isotope": "17O", "quadrupole_coupling_size_MHz": 0.603, "highest_NQR_line_MHz": 0.18}, "O8": {"Vzz_1e21_V_per_m2": -1.55, "asymmetry": 0.08, "Vzz_axis": "towards a neighbouring Fe", "isotope": "17O", "quadrupole_coupling_size_MHz": 0.963, "highest_NQR_line_MHz": 0.288}}}, "structure": {"cell": {"a": 6.045, "b": 6.045, "c": 10.505, "alpha": 74.01, "beta": 73.46, "gamma": 60.71}, "sites": [["Fe", "1a", 0, 0, 0], ["Fe", "1b", 0, 0, 0.5], ["Fe", "1c", 0, 0.5, 0], ["Fe", "1d", 0.5, 0, 0], ["Fe", "1e", 0.5, 0.5, 0], ["Fe", "1f", 0.5, 0, 0.5], ["Fe", "1g", 0, 0.5, 0.5], ["Fe", "1h", 0.5, 0.5, 0.5], ["Fe", "2i", 0.2408, 0.2589, 0.2512], ["Fe", "2i", 0.251, 0.7552, 0.7514], ["Fe", "2i", 0.254, 0.752, 0.2505], ["O", "2i", 0.1161, 0.1486, 0.1183], ["O", "2i", 0.1229, 0.6558, 0.6218], ["O", "2i", 0.1305, 0.1276, 0.6073], ["O", "2i", 0.1417, 0.6378, 0.1151], ["O", "2i", 0.3516, 0.8814, 0.3812], ["O", "2i", 0.3666, 0.3745, 0.893], ["O", "2i", 0.3819, 0.3577, 0.3821], ["O", "2i", 0.3988, 0.8351, 0.8742]], "relaxed_in": "r²SCAN+U (U = 2.5 eV on Fe)", "starting_structure": "a calculated one from the Materials Project"}, "ground_state": {"method": "r²SCAN+U", "program": "dft", "energy_above_hull_meV_per_atom": 69, "magnetic_order": "ferrimagnetic"}, "notes_on_the_results": {"notes": ["By Löwdin's projections, O4's p orbital along the axis of Vzz holds 1.78 electrons, and the two across it 1.74 each on average; O5's p orbital along the axis of Vzz holds 1.77 electrons, and the two across it 1.74 each on average; O6's p orbital along the axis of Vzz holds 1.72 electrons, and the two across it 1.76 each on average. These counts move charge from anions to cations, so they compare only between sites with like neighbours, and to about 0.03 electron. In our tests an imbalance of under 0.2 electron followed the gradient poorly.", "Where the asymmetry is near 1, Vzz's sign and axis say little.", "The remaining notes are on the crystal's structure and ground state.", "The lowest calculated mixture of competing phases rests on the fitted energy of Fe, with which that metal's compounds are usually off by 0.1 eV for each of its atoms, and seldom by over 0.3. Alloys and other metal-rich compounds of Fe are left out in r²SCAN+U, and one of them might lower the mixture.", "The electrons with a U may settle in several states, and this is the lowest that a search found in this cell."]}, "run_times": {"this_property": ["r²SCAN+U single point with electric field gradients (30 atoms, 108 k-points, spin-polarised): 2.2 min on 16 vCPUs (AMD EPYC).", "r²SCAN+U single point (30 atoms, 108 k-points, spin-polarised): 2.2 min on 16 vCPUs (AMD EPYC).", "Together these used 70 vCPU-minutes."]}}